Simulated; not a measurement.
{"formula": "Ac2CdZrO6", "space_group": "P2_1/c", "property": "refractive index and optical absorption", "method": {"name": "r²SCAN by independent particles, moved to HSE06's gap, without excitons, local fields, phonons or spin–orbit coupling", "program": "dft", "known_error": "In our tests on 54 crystals with direct gaps over 1.2 eV, it missed the refractive index measured below the gap by 3% on average, while Abbe numbers were about a quarter too high, and absorption near the edge was often only half the measured."}, "notes": ["Coordinates of k are in the reciprocal axes of the conventional cell.", "The remaining notes are on the crystal's structure and ground state.", "The gap in r²SCAN is typically 20 to 30% too narrow, by our tests."], "caution": "Some of these results are doubtful; see the notes after them.", "values": {"refractive_index_at_long_wavelengths": 2.04, "electronic_permittivity": 4.14, "refractive_index_at_589_nm": 2.07, "refractive_index_at_589_nm_by_polarisation": {"at 23° from c": 2.06, "along b": 2.08, "at 12° from a": 2.08}, "birefringence_at_long_wavelengths": 0.025, "birefringence_at_589_nm": 0.027, "abbe_number": 41, "onset_of_direct_absorption_at_1_per_μm_eV": 5.8, "onset_above_band_gap_eV": 0.69, "onset_of_direct_absorption_at_10_per_μm_eV": 6.05, "direct_absorption_at_589_nm_per_μm": 0, "efficiency_of_an_ideal_solar_cell_0.5_μm_thick_by_direct_absorption_percent": 0.0}, "structure": {"cell": {"a": 5.905, "b": 6.086, "c": 10.266, "beta": 124.9}, "sites": [["Cd", "2a", 0, 0, 0], ["Ac", "4e", 0.2361, 0.0496, 0.7483], ["Zr", "2d", 0.5, 0, 0.5], ["O", "4e", 0.1625, 0.1888, 0.4499], ["O", "4e", 0.2537, 0.716, 0.4407], ["O", "4e", 0.3664, 0.0412, 0.2629]], "relaxed_in": "r²SCAN", "starting_structure": "a calculated one from the Alexandria database"}, "ground_state": {"method": "r²SCAN", "program": "dft", "energy_above_hull_meV_per_atom": 0, "magnetic_order": "none"}, "notes_on_the_results": {"notes": ["Every transition is moved up by 1.00 eV, which makes the least direct gap 5.65 eV, as in HSE06. The band gap in HSE06 is 5.11 eV, and without phonons nothing is absorbed between the two.", "The transition across r²SCAN's least direct gap, at the zone-boundary point k = (0.5, 0, 0), is weak: its Kane energy 2|p|²/m is 0.17 eV, as a mean over polarisations. The first transition at that point whose mean Kane energy is 1 eV or more lies 0.52 eV higher.", "The polarisations' onsets lie close together: their spread, from where one reaches 1 per μm to where all do, is 0.05 eV.", "Up to 13 eV, the mean ε₂, smoothed by 0.1 eV, has a peak of 5.7 at 7.6 eV.", "Spin–orbit coupling, which is left out, narrows the least direct gap by 0.05 eV, and may move the onsets by as much.", "The onsets share the error of HSE06's gap. In our tests on crystals other than halides to which it gave 4 to 6 eV, HSE06 missed 14 measured band gaps by 0.4 eV on average, nearly always too narrow, and 28 edges of absorption by as much, either way."]}, "run_times": {"this_property": ["HSE06 single point with band energies (20 atoms, 24 k-points, bands at 6 k-points): 38 s on 32 vCPUs (Intel Xeon).", "r²SCAN single point with independent-particle optics, 2 runs (20 atoms, 60 k-points): 1.9 min (1 k-point for the optics, 98 empty bands) and 24 min (122 empty bands, k·p interpolation between the k-points) on 4 vCPUs (Intel Xeon).", "Together these used 2.1 vCPU-hours."]}}